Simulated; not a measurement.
{"formula": "GaAsO4", "space_group": "P3_121", "property": "relaxed structure and ground state", "method": {"name": "rVV10", "program": "VASP 6.6.1", "in_general": "The crystal is relaxed with density functional theory in VASP, a plane-wave PAW code, using rVV10, a nonlocal van der Waals functional, with spin. DFT starts from a learned potential's guess (PET-MAD or PET-OMat) where that lies near the starting structure, and from the starting structure too where the guess goes far. A few collinear magnetic orders are tried wherever a moment survives, and the relaxation keeps the starting symmetry unless such an order lowers it. All this is at 0 K, for perfectly ordered crystals, without zero-point energy, spin–orbit coupling or a Hubbard U. VASP gives the energies, forces and stresses, and our own optimiser moves the atoms and the cell, with the stress corrected for the finite cutoff."}, "values": {"volume_Å3_per_atom": 13.88, "density_g_per_cm3": 4.16, "formation_energy_eV_per_atom": -1.517, "band_gap_eV": 2.82, "least_direct_gap_eV": 2.88, "magnetic_order": "none"}, "structure": {"cell": {"a": 4.992, "c": 11.575}, "sites": [["Ga", "3a", 0.4463, 0, "1/3"], ["As", "3b", 0.4438, 0, "5/6"], ["O", "6c", 0.0647, 0.6742, 0.2863], ["O", "6c", 0.0854, 0.6965, 0.798]], "relaxed_in": "rVV10", "starting_structure": "a measured one from the Crystallography Open Database", "before_relaxation": {"space_group": "P3_121", "cell": {"a": 4.993, "c": 11.366}, "sites": [["Ga", "3a", 0.4504, 0, "1/3"], ["As", "3b", 0.4499, 0, "5/6"], ["O", "6c", 0.091, 0.6915, 0.2859], ["O", "6c", 0.0955, 0.6965, 0.7912]]}}, "measured": ["Measured at 293 K: a = 4.993 Å and c = 11.366 Å (Revue de Chimie Minerale 20, 338, 1983; COD 1518033). The relaxed volume is 1.8% larger. In the measured cell, the relaxed fractional coordinates put every atom within 0.12 Å of its measured place."], "notes_on_the_results": {"notes": ["Relaxed GaAsO₄: space group P3_121, 18 atoms in the primitive cell, 13.88 Å³ per atom, 4.16 g/cm³", "Neighbours: Ga has 4 O (2 at 1.86 and 2 at 1.88 Å) [GaO₄ tetrahedron, angles 104 to 114°]. As has 4 O at 1.72 Å [AsO₄ tetrahedron, angles 106 to 114°]. O1 has 1 As at 1.72 Å and 1 Ga at 1.86 Å (As–O–Ga 126°). O2 has 1 As at 1.72 Å and 1 Ga at 1.88 Å (As–O–Ga 125°).", "Formation energy: −1.517 eV per atom, from α-Ga (space group Cmce), grey As (space group R-3m) and O₂ molecules.", "Magnetism: no moments survive from a start with parallel spins.", "Band gap (rVV10): 2.82 eV, indirect, from a point near k = (0.07, 0.37, 0.15) to Γ. The least direct gap is 2.88 eV, at Γ. Here k is in the reciprocal axes of the conventional cell."]}, "run_times": {"this_calculation": ["VASP, rVV10 single point, 2 runs (18 atoms): 39 s (36 k-points, spin-polarised, light settings) and 42 s (72 k-points) on 32 vCPUs.", "The learned potential PET-OMat, finite-difference Hessian to precondition DFT's relaxation (18 atoms): 11 s on 4 vCPUs (Intel Xeon).", "VASP, rVV10 relaxation (18 atoms, 36 k-points, 4 steps): 1.7 min on 32 vCPUs (AMD EPYC).", "VASP, rVV10 single point with band energies (18 atoms, 50 k-points, bands at 70 k-points): 85 s on 32 vCPUs (AMD EPYC).", "Together these used 2.4 vCPU-hours."]}}